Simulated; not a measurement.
{"formula": "In3GaP4", "space_group": "P-43m", "property": "point defect", "of": {"defect": "O on P's site"}, "method": {"name": "HSE06 supercell at one k-point, with the atoms held where r²SCAN left them after a search in PBEsol, and corrected for its size", "program": "VASP 6.6.1, with our DFT code for the band gap and the permittivities, and pydefect 0.10.1 for the correction", "known_error": "Twenty donors' levels were 0.13 eV from measured ones on average, but the eight deeper than 0.1 eV were 0.3 off and the worst 1.2."}, "notes": ["Only the nearest neighbours are listed, so longer bonds may be left out.", "The remaining notes are on the crystal's structure and ground state.", "The gap in r²SCAN is typically 20 to 30% too narrow, by our tests."], "caution": "Some of these results are doubtful; see the notes after them.", "structure": {"cell": {"a": 5.792}, "sites": [["In", "3c", 0, 0.5, 0.5], ["Ga", "1a", 0, 0, 0], ["P", "4e", 0.2388, 0.2388, 0.2388]], "relaxed_in": "r²SCAN", "starting_structure": "a calculated one from the Alexandria database"}, "values": {"host_band_gap_eV": 1.57, "stable_charges": [1, 0, -1], "transition_levels": [{"charges": "+1/0", "above_valence_band_eV": 1.27, "below_conduction_band_eV": 0.3}, {"charges": "0/-1", "above_valence_band_eV": 1.34, "below_conduction_band_eV": 0.23}]}, "ground_state": {"method": "r²SCAN", "program": "our DFT code", "energy_above_hull_meV_per_atom": 19, "magnetic_order": "none"}, "notes_on_the_results": {"notes": ["Charges from +1 to −3 were calculated, in a supercell of 48 atoms whose images lie 10.0 Å apart. There, at one mean-value k-point, away from Γ, VASP relaxed 18 defect structures with PBEsol, and then, with r²SCAN, the best at each charge that the defect held. A relaxation stops, often at its first step in the second functional, once it is predicted to gain under 4 meV more in the first or 8 meV in the second, and that gain is counted. One that runs out of steps may have up to 50 meV left. The size correction (after Kumagai and Oba) uses a static permittivity of 12.5.", "VASP then ran HSE06 on three of the defect's structures and on the perfect cell, with the atoms held. Those are the states that were stable in r²SCAN or might become so, and the hybrid hasn't tested any other charge. The valence-band top is the perfect cell's highest level, moved by r²SCAN's step from its k-point to the true top, and the gap of 1.6 eV is HSE06's by our DFT code.", "As the Fermi level rises through the gap, the defect's charge goes from +1 to 0, then −1. (+1/0) lies 1.27 eV above the valence-band top and 0.30 eV below the conduction-band bottom. (0/−1) lies 1.34 eV above the valence-band top and 0.23 eV below the conduction-band bottom.", "Counting from the valence-band top, the study from r²SCAN's energies, in the same gap, has (+1/0) at 1.20 eV; (0/−1) at 1.26 eV.", "At a charge of +1, it has 1 Ga at 2.11 Å and 3 In at 2.37 Å, where P had 1 Ga at 2.40 Å and 3 In at 2.55 Å. At a charge of 0, with one unpaired electron and 52% of the atoms' spin on three In, one Ga and one O, it has 1 Ga at 2.04 Å and 3 In at 2.33 Å, where P had 1 Ga at 2.40 Å and 3 In at 2.55 Å. At a charge of −1, it has 1 Ga at 1.93 Å and 3 In at 2.29 to 2.40 Å, where P had 1 Ga at 2.40 Å and 3 In at 2.55 Å, and lies 0.5 Å off the site.", "The charge 0 is stable by only 0.04 eV, which is within this method's error, so it may not be stable at all."]}, "run_times": {"this_property": ["Our DFT code, r²SCAN single point (8 atoms, 54 k-points): 4 s on 4 vCPUs (Intel Xeon 6975P-C).", "Our DFT code, HSE06 single point with band energies (8 atoms, 5×5×5 k-mesh, bands at 2 k-points): 37 s on 16 vCPUs (AMD EPYC).", "Our DFT code, r²SCAN single point with band energies (8 atoms, 5×5×5 k-mesh, bands at 4 k-points): 7 s on 4 vCPUs (AMD EPYC).", "Our DFT code, r²SCAN DFPT Γ-point phonons, permittivity and Born charges with their ground state (8 atoms, 108 k-points, 500-point k-mesh for the density and further k-points of its own for the field's response): 28 s on 16 vCPUs (AMD EPYC).", "pydefect, finite-size charge corrections, 21 runs: 2 to 3 s each on 4 vCPUs (AMD EPYC), summing to 45 s.", "Its runs, timed or not, include those on the perfect crystal, and the semilocal search for the defect's structures."]}}